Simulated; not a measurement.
{"formula": "V5SiB2", "space_group": "I4/mcm", "property": "electron–phonon coupling and superconductivity", "method": {"name": "Harmonic phonons and their coupling to the electrons by linear response in r²SCAN, without spin–orbit coupling, and then the isotropic Eliashberg equations, with an assumed μ* of 0.13, the conventional value (arXiv:cond-mat/9604124), which we take at the phonons' root mean square energy", "program": "dft", "known_error": "In our tests on 39 superconductors it gave 0.3 to 5.5 times the measured transition temperature, and typically 1.3 times, on 20 its λ was typically 1.5 times the value inferred from experiment, and a few metals that hardly superconduct, or don't, got transitions of up to 12 K."}, "notes": ["The mesh of phonons stands for a supercell 12 Å wide. The electrons' smearing of 0.4 eV, with which the phonons were calculated, can hide a weak charge-density wave. For the sums over the Fermi surface, the phonons and their coupling were interpolated onto a much denser mesh.", "A transition temperature of zero means that none was found down to 0.1 K."], "caution": "Some of these results are doubtful; see the notes after them.", "values": {"electron_phonon_coupling_lambda": 0.21, "lambda_by_the_element_that_moves": {"V": 0.17, "Si": 0.02, "B": 0.02}, "three_lowest_branches_share_of_lambda_percent": 7, "most_strongly_coupled_share_of_the_zone_that_gives_half_of_lambda_percent": 46, "superconducting_temperature_K": 0.0, "superconducting_temperature_at_other_mu_star_K": {"0.10": 0, "0.16": 0}, "superconducting_temperature_anisotropic_K": 0.0, "sommerfeld_coefficient_with_phonon_enhancement_mJ_per_K2_per_mol_of_formula_units": 9.4, "states_of_both_spins_at_fermi_level_per_eV_per_atom": 0.41, "plasma_energy_eV": 3.1, "root_mean_square_fermi_speed_1e6_m_per_s": 0.31, "coupling_weighted_logarithmic_mean_phonon_energy_meV": 36, "coupling_weighted_root_mean_square_phonon_energy_meV": 41, "lambda_times_mean_square_phonon_energy_meV2": 360, "phonon_energy_below_which_half_of_lambda_lies_meV": 35, "highest_phonon_energy_meV": 80}, "structure": {"cell": {"a": 5.754, "c": 10.697}, "sites": [["V", "4c", 0, 0, 0], ["V", "16l", 0.1696, 0.6696, 0.1372], ["Si", "4a", 0, 0, 0.25], ["B", "8h", 0.3847, 0.8847, 0]], "relaxed_in": "r²SCAN", "starting_structure": "a measured one from the Crystallography Open Database"}, "ground_state": {"method": "r²SCAN", "program": "dft", "energy_above_hull_meV_per_atom": 0, "magnetic_order": "none"}, "notes_on_the_results": {"notes": ["With an eighth of the points on the mesh for the Fermi surface, λ comes out 2% lower. The full mesh's density of states is within 3% of the converged one. The phonons' own mesh wasn't refined."]}, "run_times": {"this_property": ["r²SCAN single point, 2 runs (16 atoms): 6 s (75 k-points) and 19 s (600 k-points) on 4 vCPUs (AMD EPYC).", "r²SCAN relaxation (16 atoms, 245 k-points, 3 steps): 6 s on 16 vCPUs (AMD EPYC).", "r²SCAN DFPT electron–phonon coupling with its ground state, Boltzmann resistivity and Eliashberg equations (16 atoms, 6×6×6 k-mesh, 2×2×2 q-mesh, 14×14×14 fine k- and q-mesh): 16 min on 60 vCPUs (Intel Xeon).", "Together these used 16 vCPU-hours."]}}